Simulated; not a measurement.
{"formula": "Hg2OsF8", "space_group": "P-1", "property": "Bader charges", "method": {"name": "r²SCAN, with Bader's analysis of the density", "program": "our DFT code", "known_error": "In our tests on over 100 crystals, our DFT code's and VASP's mean charges of an element differed by 0.01 e in the median, and by about 0.3 e at most, in perchlorates, where our DFT code's match a calculation with all the electrons."}, "notes": ["Sites are numbered by element in the order of the structure's list, and are given only where an element's atoms differ by 0.05 e or more.", "A Bader charge is not an oxidation state: in a salt it's usually smaller, and in an alloy it also counts how the atoms share the space.", "Our own script averages the atoms' charges, and gives any maximum of the density on a bond between two like atoms of a non-metal or metalloid to those atoms.", "The values leave out spin–orbit coupling.", "The remaining notes are on the crystal's structure and ground state.", "The magnetic orders were compared without spin–orbit coupling, which is strong on Os, and can change which is lowest.", "r²SCAN can choose the wrong magnetic order, or give one to a crystal that really has none."], "caution": "The crystal's structure or ground state is in some doubt; see the notes after the results.", "values": {"mean_charges_e": {"Hg": 1.33, "Os": 2.41, "F": -0.63}, "charges_of_unlike_sites_e": {"F1": -0.64, "F2": -0.61, "F3": -0.62, "F4": -0.66}, "mean_basin_volumes_Å3": {"Hg": 18.8, "Os": 11.8, "F": 13.8}}, "structure": {"cell": {"a": 4.536, "b": 5.797, "c": 6.624, "alpha": 72.04, "beta": 83.4, "gamma": 77.36}, "sites": [["Hg", "2i", 0.1877, 0.6382, 0.6449], ["Os", "1a", 0, 0, 0], ["F", "2i", 0.1036, 0.986, 0.2843], ["F", "2i", 0.251, 0.6946, 0.9644], ["F", "2i", 0.2953, 0.1905, 0.8654], ["F", "2i", 0.288, 0.4115, 0.4122]], "relaxed_in": "r²SCAN", "starting_structure": "a calculated one from the Alexandria database"}, "ground_state": {"method": "r²SCAN", "program": "our DFT code", "energy_above_hull_meV_per_atom": 26, "magnetic_order": "antiferromagnetic"}, "notes_on_the_results": {"notes": ["The remaining notes are on the crystal's structure and ground state.", "Without a U, the gap in r²SCAN of a compound with moments on an open d shell can be several times too narrow.", "By the formula's charges, its Os has four 5d electrons, and in an octahedron spin–orbit coupling usually leaves such an ion with no moment (J = 0). So the real crystal may well have no moments on Os, and no order of them. In our tests K₂OsBr₆ and Ba₂YIrO₆ kept their moments even with the coupling, though both are really non-magnetic (Warzanowski et al., doi:10.1103/PhysRevB.108.125120, 2023; and Hammerath et al., arXiv:1707.06027, 2017)."]}, "run_times": {"this_property": ["Our DFT code, r²SCAN single point with Bader charges (22 atoms, 140 k-points, spin-polarised): 53 s on 16 vCPUs (Intel Xeon)."]}}